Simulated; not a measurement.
{"formula": "TlAlVF6", "space_group": "Imma", "property": "Bader charges", "method": {"name": "r²SCAN+U (U = 1 eV on V), with Bader's analysis of the density", "program": "our DFT code", "known_error": "In our tests on over 100 crystals, our DFT code's and VASP's mean charges of an element differed by 0.01 e in the median, and by about 0.3 e at most, in perchlorates, where our DFT code's match a calculation with all the electrons."}, "notes": ["Sites are numbered by element in the order of the structure's list, and are given only where an element's atoms differ by 0.05 e or more.", "A Bader charge is not an oxidation state: in a salt it's usually smaller, and in an alloy it also counts how the atoms share the space.", "Our own script averages the atoms' charges, and gives any maximum of the density on a bond between two like atoms of a non-metal or metalloid to those atoms.", "The values leave out spin–orbit coupling.", "The remaining notes are on the crystal's structure and ground state.", "In our tests on five chlorides and bromides, the gap in r²SCAN with a U was up to 1.5 eV too narrow. We have tested no fluoride, whose gap may be several eV too narrow.", "With spin–orbit coupling a gap in r²SCAN+U is usually too narrow, so it needn't be nearer the real one than the gap without.", "r²SCAN+U can choose the wrong magnetic order, or give one to a crystal that really has none."], "structure": {"cell": {"a": 7.106, "b": 7.177, "c": 10.053}, "sites": [["Tl", "4e", 0, 0.25, 0.6315], ["Al", "4c", 0.25, 0.25, 0.25], ["V", "4a", 0, 0, 0], ["F", "4e", 0, 0.25, 0.2847], ["F", "4e", 0, 0.25, 0.8976], ["F", "16j", 0.2206, 0.0726, 0.1263]], "relaxed_in": "r²SCAN+U (U = 1 eV on V)", "starting_structure": "a calculated one from the Alexandria database"}, "values": {"mean_charges_e": {"Tl": 0.91, "Al": 2.64, "V": 1.63, "F": -0.87}, "charges_of_unlike_sites_e": {"F1": -0.9, "F2": -0.82, "F3": -0.87}, "mean_basin_volumes_Å3": {"Tl": 32.3, "Al": 3.0, "V": 10.3, "F": 13.8}}, "ground_state": {"method": "r²SCAN+U", "program": "our DFT code", "energy_above_hull_meV_per_atom": 0, "magnetic_order": "antiferromagnetic"}, "run_times": {"this_property": ["Our DFT code, r²SCAN+U single point with Bader charges (18 atoms, 144 k-points, spin-polarised): 44 s on 16 vCPUs (Intel Xeon)."]}}